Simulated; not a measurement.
{"material": "amorphous Al₀.₆Mg₀.₄O₁.₃ on monolayer WS₂", "family": "amorphous insulators on monolayer channels", "design": {"channel": "WS2", "host": "Al", "guest": "Mg", "share": 0.4, "nitrogen": 0}, "what": "one periodic stack of amorphous Al₀.₆Mg₀.₄O₁.₃ and monolayer WS₂, with two interfaces", "formula": "Al36Mg24W12H8O82S24", "method": "A stack is periodic, with one perfect trigonal prismatic sheet of 12 formula units between the two faces of a film of the insulator. The film was melted and quenched alone by the learned potential PET-MAD, with every mass set to 25 u, and four hydrogens on each face, which extra anions balance (two H₂O in an oxide). Restraints kept it within 21 Å, the anions apart, and each hydrogen on an anion near its face. That potential, with D3's dispersion, laid the sheet on the film and set the stack's height. Then r²SCAN+rVV10 relaxed its atoms for up to about eight steps at Γ, and r²SCAN at one other k-point lined up the sheet and the film's middle by the potentials at their atoms. The insulator's edges are medians over 6 cells of the glass alone, which PET-MAD quenched and r²SCAN relaxed. They are from PBE0 with 1/ε∞ of exact exchange, in one snapshot of PET-MAD's zero-point and 300 K vibrations. The sheet is cut from the 2H crystal, as r²SCAN+rVV10 relaxes that. Its edges are the free sheet's in HSE06, each moved as spin–orbit coupling moves r²SCAN's. The code is our DFT code, but for the crystal, the spin–orbit shifts and the glass's ε∞, which are VASP's.", "check_against_measurements": {"summary": "This method failed its check, against 20 barriers for holes by photoemission on MoS₂ and WS₂ of one or more layers. A change of insulator was 1.31 eV off (root mean square), where 0.5 was allowed and predicting no change gives 1.28. The values were 1.0 eV off, and the worst, one each of TiO₂ and ZnO, 2.5 eV. Three changes of channel on silica were 0.95 eV off, against 0.57. Six conduction edges by internal photoemission were from 0.4 eV too low to 1.4 eV too high. These figures are from before hydrogen was tethered to the anions in the melt. The channel's gap, which the barrier for electrons subtracts, is unchecked, as are the density, the permittivity and the bonds.", "properties": {}}, "caveats": ["The barriers rest on the dipoles of the film's faces, which the potential and the assumed amount of hydrogen set, and the standard errors leave that out. The potential feels no long-range field, and nothing keeps a film unpolarised. So a stack's barriers are for the film's middle, between faces whose own can differ by 2 eV. An insulator that is grown on a sheet may meet it quite differently, and its screening of the sheet's gap isn't included.", "A stack has a gap if r²SCAN gives it over 0.3 eV at its one k-point. The others are averaged in, and the mean is unsound if they are the majority.", "By our own rule, a cell is partly crystallised if its cations' strongest Bragg peak is over half a perfect crystal's. Glassy ones have 0.15 to 0.4 of it, and some lie between.", "The hybrid's gaps of these glasses can miss those of real films by about 2 eV either way. Silica's is 9.9 eV against a measured 8.9 (Afanas'ev and Stesmans, 2000).", "The quick quench leaves defects in some films, such as molecules of water, or silicon with under four anions."], "against_photoemission": "This very pair wasn't compared. In the check's Al₂O₃ on monolayer WS₂, the barrier for holes is 0.32 eV above one group's measured value. This design may miss by another amount.", "this_stack": {"electron_barrier_ev": 2.809, "hole_barrier_ev": 1.958, "r2scan_gap_at_one_k_point_ev": 2.027}, "mean_of_all_stacks": {"electron_barrier_ev": 2.429, "hole_barrier_ev": 2.337, "percent_with_a_gap": 100.0}, "partly_crystallised": false, "strongest_bragg_peak_of_the_cations": 0.194, "closest_pair_across_without_hydrogen": {"atoms": "S–O", "angstrom": 3.0}, "hydrogens_on_no_anion": 0, "oxygens_with_two_or_more_hydrogens": 0, "quench_ps": 14.1, "structure_from_learned_potential": {"lattice_angstrom": [[10.97, 0.0, 0.0], [-5.485, 9.5, 0.0], [0.0, 0.0, 25.788]], "sites_fractional": [["W", 0.1688, 0.6705, 0.0573], ["S", 0.8358, 0.3386, 0.9966], ["S", 0.8348, 0.337, 0.1181], ["W", 0.3339, 0.0028, 0.0565], ["S", 0.001, 0.6704, 0.9971], ["S", 0.0024, 0.6708, 0.1179], ["W", 0.1683, 0.1708, 0.057], ["S", 0.8343, 0.8366, 0.9973], ["S", 0.8347, 0.8381, 0.1186], ["W", 0.3346, 0.5032, 0.0574], ["S", 0.0013, 0.1706, 0.9968], ["S", 0.002, 0.1707, 0.1178], ["W", 0.5012, 0.8369, 0.0571], ["S", 0.168, 0.5034, 0.9968], ["S", 0.1683, 0.5039, 0.1181], ["W", 0.5008, 0.3384, 0.0569], ["S", 0.1652, 0.0022, 0.9971], ["S", 0.1696, 0.0051, 0.1177], ["W", 0.6679, 0.6714, 0.0582], ["S", 0.3348, 0.3371, 0.9963], ["S", 0.3346, 0.3364, 0.1177], ["W", 0.8344, 0.0037, 0.0574], ["S", 0.5017, 0.6698, 0.9969], ["S", 0.5002, 0.6704, 0.1181], ["W", 0.6706, 0.1708, 0.0568], ["S", 0.3346, 0.8368, 0.9962], ["S", 0.3352, 0.8387, 0.1175], ["W", 0.8354, 0.5036, 0.0578], ["S", 0.5033, 0.1717, 0.9969], ["S", 0.5025, 0.1713, 0.1152], ["W", 0.0006, 0.8369, 0.0579], ["S", 0.6697, 0.5062, 0.9982], ["S", 0.6673, 0.503, 0.1182], ["W", 0.0014, 0.3373, 0.0574], ["S", 0.6682, 0.0034, 0.9965], ["S", 0.6675, 0.0038, 0.1178], ["O", 0.3296, 0.3607, 0.5572], ["O", 0.9132, 0.8959, 0.3214], ["Mg", 0.952, 0.5743, 0.2905], ["Mg", 0.4996, 0.0675, 0.2871], ["O", 0.4519, 0.3116, 0.4759], ["Al", 0.0785, 0.2387, 0.814], ["O", 0.7875, 0.6203, 0.8142], ["Al", 0.2833, 0.6987, 0.3017], ["O", 0.1106, 0.1027, 0.3814], ["O", 0.6548, 0.9685, 0.8674], ["O", 0.9341, 0.379, 0.7246], ["Mg", 0.892, 0.9657, 0.7313], ["O", 0.1887, 0.6771, 0.3606], ["Al", 0.0232, 0.4698, 0.7829], ["O", 0.2064, 0.4161, 0.6474], ["Mg", 0.4411, 0.2655, 0.8516], ["O", 0.9886, 0.6784, 0.5328], ["Al", 0.5198, 0.8758, 0.589], ["O", 0.6986, 0.9588, 0.5734], ["Al", 0.4515, 0.5133, 0.2826], ["Al", 0.817, 0.6422, 0.6819], ["O", 0.7111, 0.4634, 0.7019], ["Al", 0.835, 0.1991, 0.7372], ["O", 0.7225, 0.4533, 0.524], ["Al", 0.6284, 0.4517, 0.4685], ["O", 0.9831, 0.4786, 0.6026], ["O", 0.2034, 0.9001, 0.6074], ["O", 0.7151, 0.7138, 0.5376], ["O", 0.5122, 0.6531, 0.8211], ["O", 0.4772, 0.1831, 0.6954], ["O", 0.8692, 0.6363, 0.2367], ["Al", 0.052, 0.7185, 0.4669], ["O", 0.4195, 0.1139, 0.2264], ["O", 0.143, 0.6453, 0.257], ["Mg", 0.4696, 0.9103, 0.472], ["O", 0.8035, 0.7697, 0.7149], ["O", 0.4744, 0.4708, 0.3472], ["O", 0.5715, 0.1305, 0.4778], ["Al", 0.3201, 0.3561, 0.6252], ["O", 0.6188, 0.41, 0.8846], ["Mg", 0.5346, 0.8484, 0.7956], ["Al", 0.9718, 0.1928, 0.5182], ["O", 0.2302, 0.0547, 0.515], ["Mg", 0.8586, 0.4281, 0.6628], ["Mg", 0.2689, 0.0346, 0.6633], ["O", 0.2387, 0.1932, 0.6595], ["Mg", 0.9872, 0.6862, 0.8218], ["Al", 0.0571, 0.5054, 0.385], ["Mg", 0.6987, 0.711, 0.7817], ["O", 0.4299, 0.9533, 0.7911], ["O", 0.665, 0.6029, 0.4351], ["O", 0.9895, 0.8201, 0.4346], ["O", 0.6087, 0.6502, 0.2532], ["Mg", 0.0942, 0.6937, 0.6071], ["O", 0.4996, 0.9391, 0.6518], ["O", 0.4157, 0.9011, 0.5455], ["O", 0.453, 0.9127, 0.3964], ["Mg", 0.9728, 0.4751, 0.5205], ["Al", 0.8472, 0.2256, 0.3373], ["O", 0.4132, 0.3874, 0.7442], ["O", 0.9091, 0.0119, 0.503], ["Al", 0.1043, 0.4188, 0.5952], ["O", 0.9095, 0.4723, 0.8314], ["Mg", 0.0824, 0.0276, 0.4639], ["O", 0.1528, 0.4215, 0.7955], ["O", 0.3286, 0.0645, 0.4108], ["O", 0.1608, 0.4937, 0.5342], ["Mg", 0.7999, 0.7327, 0.2807], ["O", 0.8527, 0.2645, 0.5144], ["Al", 0.4845, 0.1912, 0.437], ["O", 0.6074, 0.7851, 0.3671], ["Al", 0.8133, 0.6295, 0.5509], ["Mg", 0.5992, 0.6306, 0.6051], ["Mg", 0.0555, 0.2361, 0.4053], ["Mg", 0.7616, 0.2546, 0.4472], ["Al", 0.4089, 0.7468, 0.6736], ["O", 0.9651, 0.1874, 0.3083], ["O", 0.1657, 0.4286, 0.3876], ["Al", 0.2735, 0.2241, 0.7643], ["Al", 0.7365, 0.4456, 0.8301], ["O", 0.2334, 0.6936, 0.6642], ["Mg", 0.652, 0.2366, 0.5492], ["Mg", 0.1445, 0.0511, 0.8683], ["O", 0.2502, 0.2573, 0.8316], ["Al", 0.7416, 0.8811, 0.5204], ["O", 0.1188, 0.2464, 0.4768], ["Mg", 0.2726, 0.4412, 0.4927], ["O", 0.8774, 0.1094, 0.6886], ["Al", 0.3535, 0.2092, 0.2619], ["O", 0.6697, 0.0919, 0.3235], ["O", 0.2005, 0.9025, 0.7228], ["O", 0.4472, 0.1657, 0.573], ["O", 0.3417, 0.5764, 0.3072], ["Al", 0.5823, 0.7087, 0.4292], ["O", 0.4038, 0.5732, 0.4372], ["Al", 0.2572, 0.931, 0.788], ["Al", 0.5279, 0.3739, 0.6969], ["O", 0.6035, 0.289, 0.803], ["O", 0.3434, 0.1199, 0.7837], ["Al", 0.1366, 0.724, 0.7102], ["Al", 0.0262, 0.0758, 0.3162], ["Mg", 0.3569, 0.5311, 0.7709], ["Al", 0.3466, 0.5154, 0.3734], ["O", 0.9789, 0.6505, 0.6767], ["Al", 0.5635, 0.911, 0.3477], ["O", 0.0071, 0.2268, 0.5872], ["Mg", 0.6644, 0.5055, 0.3691], ["O", 0.7162, 0.2251, 0.6257], ["O", 0.4953, 0.4527, 0.6438], ["O", 0.4207, 0.1747, 0.32], ["O", 0.4496, 0.714, 0.7344], ["Al", 0.5828, 0.1177, 0.6684], ["O", 0.0904, 0.152, 0.7513], ["Al", 0.313, 0.9832, 0.5555], ["O", 0.9904, 0.5402, 0.4437], ["O", 0.4799, 0.7127, 0.6167], ["Al", 0.2727, 0.8629, 0.3946], ["O", 0.4326, 0.8642, 0.2961], ["O", 0.9242, 0.4172, 0.3347], ["O", 0.7793, 0.6293, 0.6163], ["Mg", 0.82, 0.1208, 0.6157], ["Al", 0.3558, 0.2281, 0.5325], ["Al", 0.2514, 0.0802, 0.3517], ["O", 0.9882, 0.0893, 0.8607], ["O", 0.7513, 0.9121, 0.7872], ["O", 0.8911, 0.1957, 0.8008], ["O", 0.8714, 0.2137, 0.4038], ["Al", 0.9734, 0.8119, 0.3659], ["O", 0.6069, 0.8381, 0.4755], ["Al", 0.5157, 0.1348, 0.7672], ["O", 0.1578, 0.8881, 0.3492], ["O", 0.8511, 0.6404, 0.3397], ["O", 0.6538, 0.1239, 0.7318], ["O", 0.6483, 0.3492, 0.4161], ["O", 0.3276, 0.1181, 0.8995], ["Mg", 0.0836, 0.2253, 0.677], ["O", 0.2336, 0.8102, 0.46], ["O", 0.399, 0.3744, 0.2414], ["O", 0.182, 0.109, 0.2862], ["Al", 0.8186, 0.0352, 0.8375], ["O", 0.1225, 0.8819, 0.8333], ["O", 0.1148, 0.6562, 0.7729], ["H", 0.8985, 0.6493, 0.2011], ["H", 0.155, 0.6472, 0.2201], ["H", 0.4382, 0.1211, 0.1898], ["H", 0.6144, 0.6136, 0.2198], ["H", 0.6413, 0.4678, 0.9151], ["H", 0.3551, 0.058, 0.9163], ["H", 0.635, 0.9914, 0.9012], ["H", 0.5186, 0.6306, 0.8565]]}, "structure_after_r2scan": {"lattice_angstrom": [[10.97, 0.0, 0.0], [-5.485, 9.5, 0.0], [0.0, 0.0, 25.788]], "sites_fractional": [["W", 0.1463, 0.7539, 0.0523], ["S", 0.8131, 0.4211, 0.9916], ["S", 0.8139, 0.4218, 0.1136], ["W", 0.3137, 0.0886, 0.0528], ["S", 0.9798, 0.7547, 0.9914], ["S", 0.9803, 0.7551, 0.113], ["W", 0.1467, 0.2552, 0.0524], ["S", 0.8135, 0.9217, 0.9913], ["S", 0.8138, 0.922, 0.1134], ["W", 0.3132, 0.588, 0.0525], ["S", 0.98, 0.2548, 0.9913], ["S", 0.9801, 0.2547, 0.1133], ["W", 0.4803, 0.9212, 0.0526], ["S", 0.1464, 0.5875, 0.9913], ["S", 0.1464, 0.5877, 0.1134], ["W", 0.4794, 0.4214, 0.053], ["S", 0.1473, 0.0883, 0.9917], ["S", 0.1463, 0.0884, 0.1134], ["W", 0.6471, 0.7558, 0.0525], ["S", 0.3137, 0.4216, 0.9915], ["S", 0.3127, 0.4216, 0.1136], ["W", 0.8137, 0.0883, 0.0523], ["S", 0.48, 0.7548, 0.9916], ["S", 0.48, 0.7545, 0.1135], ["W", 0.6466, 0.2556, 0.0529], ["S", 0.3135, 0.9213, 0.9923], ["S", 0.3129, 0.9202, 0.1131], ["W", 0.8135, 0.5879, 0.0524], ["S", 0.4798, 0.2551, 0.9925], ["S", 0.4801, 0.256, 0.1138], ["W", 0.9798, 0.9217, 0.0523], ["S", 0.6462, 0.5882, 0.992], ["S", 0.6469, 0.5887, 0.1134], ["W", 0.9798, 0.4212, 0.0524], ["S", 0.6464, 0.0891, 0.9917], ["S", 0.6471, 0.0882, 0.1134], ["O", 0.3326, 0.3344, 0.5615], ["O", 0.9207, 0.8777, 0.3226], ["Mg", 0.9545, 0.5552, 0.292], ["Mg", 0.5061, 0.0469, 0.2862], ["O", 0.4593, 0.2917, 0.4788], ["Al", 0.0834, 0.2185, 0.8155], ["O", 0.79, 0.5991, 0.8167], ["Al", 0.287, 0.679, 0.3031], ["O", 0.121, 0.0879, 0.3797], ["O", 0.6592, 0.9567, 0.8688], ["O", 0.9389, 0.3563, 0.7263], ["Mg", 0.8949, 0.9424, 0.7333], ["O", 0.1979, 0.6576, 0.3631], ["Al", 0.0265, 0.4473, 0.7849], ["O", 0.212, 0.3944, 0.6497], ["Mg", 0.4441, 0.2475, 0.8502], ["O", 0.9961, 0.6583, 0.5339], ["Al", 0.5252, 0.8534, 0.5908], ["O", 0.7033, 0.937, 0.5744], ["Al", 0.4513, 0.4902, 0.2825], ["Al", 0.8237, 0.6206, 0.6838], ["O", 0.7192, 0.4434, 0.7054], ["Al", 0.8393, 0.1768, 0.7388], ["O", 0.7302, 0.4326, 0.5253], ["Al", 0.6358, 0.4316, 0.4699], ["O", 0.9912, 0.4582, 0.604], ["O", 0.2087, 0.8803, 0.6096], ["O", 0.7224, 0.6929, 0.54], ["O", 0.5157, 0.6358, 0.8244], ["O", 0.487, 0.1643, 0.6976], ["O", 0.8673, 0.6157, 0.2388], ["Al", 0.0591, 0.6991, 0.4681], ["O", 0.427, 0.0943, 0.224], ["O", 0.1474, 0.6366, 0.2583], ["Mg", 0.4739, 0.8863, 0.4734], ["O", 0.8059, 0.7466, 0.7163], ["O", 0.4758, 0.4482, 0.3469], ["O", 0.5753, 0.1079, 0.4802], ["Al", 0.328, 0.3359, 0.6296], ["O", 0.6199, 0.3966, 0.8861], ["Mg", 0.5414, 0.8313, 0.7967], ["Al", 0.98, 0.1711, 0.5205], ["O", 0.2395, 0.0341, 0.5166], ["Mg", 0.8657, 0.4076, 0.6641], ["Mg", 0.276, 0.0138, 0.6657], ["O", 0.2514, 0.1782, 0.6686], ["Mg", 0.9906, 0.6656, 0.8221], ["Al", 0.0636, 0.4862, 0.3863], ["Mg", 0.6997, 0.6874, 0.7831], ["O", 0.4336, 0.9331, 0.7947], ["O", 0.6692, 0.581, 0.4358], ["O", 0.9973, 0.8017, 0.4356], ["O", 0.6088, 0.6298, 0.2537], ["Mg", 0.1017, 0.6736, 0.6088], ["O", 0.5061, 0.9177, 0.6535], ["O", 0.4191, 0.8758, 0.5473], ["O", 0.4607, 0.8925, 0.3973], ["Mg", 0.9809, 0.454, 0.5214], ["Al", 0.8542, 0.2052, 0.3369], ["O", 0.4241, 0.3701, 0.748], ["O", 0.916, 0.9898, 0.5057], ["Al", 0.1119, 0.3977, 0.5967], ["O", 0.913, 0.4508, 0.8334], ["Mg", 0.0897, 0.007, 0.4669], ["O", 0.1574, 0.4015, 0.7983], ["O", 0.3377, 0.0465, 0.41], ["O", 0.1672, 0.4692, 0.5354], ["Mg", 0.7973, 0.7121, 0.2844], ["O", 0.8609, 0.2422, 0.5154], ["Al", 0.4895, 0.1701, 0.4394], ["O", 0.6131, 0.7641, 0.3667], ["Al", 0.8209, 0.6084, 0.5525], ["Mg", 0.6071, 0.6094, 0.6072], ["Mg", 0.0601, 0.2136, 0.4074], ["Mg", 0.7652, 0.2261, 0.4485], ["Al", 0.4164, 0.7255, 0.6757], ["O", 0.9696, 0.1668, 0.3056], ["O", 0.1688, 0.4059, 0.3892], ["Al", 0.277, 0.203, 0.7619], ["Al", 0.7404, 0.4244, 0.8319], ["O", 0.2411, 0.6724, 0.6664], ["Mg", 0.6587, 0.2164, 0.5514], ["Mg", 0.1506, 0.0333, 0.8676], ["O", 0.2546, 0.2352, 0.8313], ["Al", 0.7473, 0.8589, 0.5216], ["O", 0.1257, 0.2227, 0.4783], ["Mg", 0.2802, 0.4196, 0.4935], ["O", 0.88, 0.0859, 0.6901], ["Al", 0.3578, 0.1875, 0.2603], ["O", 0.6758, 0.0712, 0.3229], ["O", 0.2059, 0.8798, 0.7244], ["O", 0.4536, 0.1431, 0.576], ["O", 0.3404, 0.5522, 0.3072], ["Al", 0.5878, 0.6877, 0.429], ["O", 0.4092, 0.5527, 0.4371], ["Al", 0.2618, 0.9117, 0.7896], ["Al", 0.5366, 0.3545, 0.6998], ["O", 0.6095, 0.2627, 0.8073], ["O", 0.3476, 0.1001, 0.7831], ["Al", 0.1431, 0.7017, 0.7119], ["Al", 0.0338, 0.0579, 0.3155], ["Mg", 0.362, 0.511, 0.774], ["Al", 0.3488, 0.4932, 0.3739], ["O", 0.9855, 0.6292, 0.6787], ["Al", 0.5694, 0.8908, 0.348], ["O", 0.014, 0.2044, 0.5897], ["Mg", 0.6664, 0.4816, 0.3702], ["O", 0.7235, 0.2041, 0.6279], ["O", 0.5036, 0.4332, 0.6469], ["O", 0.4269, 0.1551, 0.3177], ["O", 0.4588, 0.6938, 0.7366], ["Al", 0.5896, 0.0962, 0.6703], ["O", 0.0917, 0.1306, 0.7533], ["Al", 0.3193, 0.9609, 0.5576], ["O", 0.9979, 0.5215, 0.4447], ["O", 0.4872, 0.6912, 0.6188], ["Al", 0.2807, 0.8454, 0.3959], ["O", 0.4377, 0.8433, 0.2961], ["O", 0.9324, 0.3985, 0.3352], ["O", 0.786, 0.6038, 0.6181], ["Mg", 0.8249, 0.098, 0.6169], ["Al", 0.3636, 0.2068, 0.5354], ["Al", 0.259, 0.0604, 0.3509], ["O", 0.9936, 0.0713, 0.8636], ["O", 0.7583, 0.8894, 0.7909], ["O", 0.8957, 0.1748, 0.8025], ["O", 0.8751, 0.1892, 0.4034], ["Al", 0.9804, 0.7936, 0.367], ["O", 0.6144, 0.8165, 0.4759], ["Al", 0.5207, 0.113, 0.7691], ["O", 0.1643, 0.8679, 0.3498], ["O", 0.8551, 0.621, 0.3415], ["O", 0.6575, 0.0986, 0.7343], ["O", 0.6526, 0.3266, 0.4176], ["O", 0.3361, 0.0894, 0.8967], ["Mg", 0.086, 0.2029, 0.6782], ["O", 0.2407, 0.7922, 0.4613], ["O", 0.403, 0.3533, 0.2399], ["O", 0.1863, 0.0849, 0.284], ["Al", 0.824, 0.0164, 0.8398], ["O", 0.1258, 0.8612, 0.8344], ["O", 0.118, 0.633, 0.7745], ["H", 0.8843, 0.6195, 0.2023], ["H", 0.1632, 0.6994, 0.23], ["H", 0.4203, 0.0766, 0.1876], ["H", 0.6163, 0.5919, 0.2208], ["H", 0.6395, 0.4786, 0.9058], ["H", 0.3579, 0.015, 0.9003], ["H", 0.6342, 0.014, 0.8895], ["H", 0.5212, 0.617, 0.8605]]}, "definitions": "The barrier for holes is the channel's valence edge less the insulator's, and that for electrons is the insulator's conduction edge less the channel's. By our own rule, the glass's valence edge passes over one filled level for every 20 anions, which in oxides usually puts it 0.2 to 0.7 eV under the highest, and with nitrogen can put it further. Its conduction edge passes over up to as many empty levels that are spread over fewer than ten atoms.", "run_times": ["r²SCAN and HSE06 on the channel in our DFT code, 2 runs (3 to 12 atoms): 22 to 28 s each on 16 vCPUs (AMD EPYC, Intel Xeon).", "melt, quench and vibrations of the glass with PET-MAD, 6 runs (131 atoms): 1,795 to 3,274 s each on 4 vCPUs (AMD EPYC, Intel Xeon).", "r²SCAN relaxation of the glass in our DFT code, 6 runs (131 atoms): 74 to 202 s each on 16 vCPUs (AMD EPYC, Intel Xeon).", "levels of the glass in our DFT code, once with HSE06 and twice with dielectric-dependent PBE0, 6 runs (131 atoms): 227 to 406 s each on 16 vCPUs (AMD EPYC).", "melt and quench of the film with PET-MAD, 16 runs (150 atoms): 1,201 to 4,047 s each on 4 vCPUs (AMD EPYC, Intel Xeon).", "relaxation of the sheet on the film with PET-MAD and D3, 16 runs (186 atoms): 597 to 1,230 s each on 4 vCPUs (AMD EPYC).", "r²SCAN+rVV10 relaxation of the stack in our DFT code, 16 runs (186 atoms): 49 to 216 s each on 16 vCPUs (AMD EPYC, Intel Xeon)."]}